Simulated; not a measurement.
{"formula": "Ba2SrRhO6", "space_group": "C2/m", "property": "band gap", "method": {"name": "HSE06, without phonons or spin–orbit coupling", "program": "dft", "known_error": "In our one test on a magnet of a 4d or 5d metal HSE06's gap was about 2 eV wider than the measured one, and in 44 magnetic insulators of 3d metals it missed by 0.7 eV on average."}, "notes": ["Whether the gap is direct is judged in the zone of the magnetic cell, which is twice as large as the crystal's primitive cell and folds its bands.", "The remaining notes are on the crystal's structure and ground state.", "r²SCAN can choose the wrong magnetic order, or give one to a crystal that really has none."], "caution": "The crystal's structure or ground state is in some doubt; see the notes after the results.", "structure": {"cell": {"a": 10.387, "b": 5.984, "c": 6.109, "beta": 125.04}, "sites": [["Ba", "4i", 0.2468, 0, 0.7417], ["Sr", "2a", 0, 0, 0], ["Rh", "2d", 0, 0.5, 0.5], ["O", "4i", 0.2793, 0, 0.2175], ["O", "8j", 0.0343, 0.2732, 0.3149]], "relaxed_in": "r²SCAN", "starting_structure": "a calculated one from the Alexandria database"}, "values": {"band_gap_eV": 1.45, "gap_type": "direct", "least_direct_gap_eV": 1.45}, "ground_state": {"method": "r²SCAN", "program": "dft", "energy_above_hull_meV_per_atom": 0, "band_gap_eV": 0.65, "magnetic_order": "antiferromagnetic"}, "notes_on_the_results": {"notes": ["The remaining notes are on the crystal's structure and ground state.", "The crystal's relaxation began in space group P2_1/c with 20 atoms in the primitive cell, and ended within 0.03 Å of the higher symmetry of space group C2/m.", "In its magnetic order, a distortion shifts atoms by up to 0.01 Å, which is averaged out in the structure that is given.", "The ground state leaves out spin–orbit coupling, which is strong on Rh, and can change or remove the moments, and with them the order and any gap."]}, "run_times": {"this_property": ["HSE06 single point with band energies (20 atoms, 24 k-points, bands at 9 k-points, spin-polarised): 63 s on 16 vCPUs (AMD EPYC)."]}}